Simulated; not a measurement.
{"material": "amorphous SiO₂/largely crystalline HfO₂ with an oxide layer of 50% Ca and 50% La", "family": "dipole layers between amorphous silica and largely crystalline hafnia", "design": {"dopant": "Ca", "codopant": "La", "share": 50}, "added_cations_1e14_per_cm2": {"Ca": 3.63, "La": 3.63}, "method": "Learned potentials made this structure. NEP89 quenched the two films, and PET-MAD relaxed them, and then, with every mass set to 25 u, melted the middle of the stack at 5000 K, held it at 3200 K for 4.5 ps, cooled it to 1400 K in 9 ps and then to 100 K, and relaxed it. r²SCAN at 500 eV (PAW, Γ point, dipole correction) then relaxed it for up to 12 steps, towards 0.12 eV/Å. Atoms tagged 0 stayed where the potentials put them, and those tagged 2 moved as one body. The undoped stacks' and crystalline oxides' values were calculated beforehand in the DFT code, with the same PAW files. A threshold shift is the vacuum step of a blank, which is the same stack with a layer of HfO₂, less this stack's.", "check_against_measurements": "This method missed its check: for six elements, differences between mean shifts were 0.32 V off, where 0.25 was allowed and predicting no change gives 0.44. That supports a large change's direction, and not its size. The other quantities are unchecked. No measured shift was compared for Ca.", "limits": "There is no silicon channel, gate metal or fixed charge, and the layer was put at the interface by hand. The potentials have no explicit long-range electrostatics. PET-MAD's energies favour large dipoles more than r²SCAN's do, so it probably exaggerates differences between layers. The slab's free faces can set its gap. The melt's height is fixed by an assumed volume for each oxide, which the added thickness mostly repeats.", "note": "This is one small glass. Its step scatters from glass to glass by 0.6 to 1.2 V, depending on the layer, so only the mean of many is a prediction. A state's shares are as the DFT code divides it among the atoms, and another division would give other shares.", "zero_of_the_shifts": "The blank only adds HfO₂ to HfO₂, which should shift nothing, yet its vacuum step lies 0.26 ± 0.05 V from that of the stack with no layer, for an unknown cause. So the zero of these shifts is unsure by about that much, and those from the blank were mostly more negative than the measured ones.", "threshold_shift_of_all_cells_V": {"mean": -0.722, "standard_error": 0.076, "cells": 127, "mean_from_the_stack_with_no_layer": -0.454}, "left_out_of_the_mean_because": "the gap was under 0.2 eV", "r2SCAN": {"vacuum_step_hafnia_less_silica_eV": -3.006, "slab_gap_eV": 0.043, "highest_filled_state_shares": {"O": 0.95, "Si": 0.05, "Hf": 0.0, "Ca": 0.0, "La": 0.0}, "lowest_empty_state_shares": {"O": 0.23, "Si": 0.01, "Hf": 0.02, "Ca": 0.01, "La": 0.73}, "threshold_shift_V": 2.056, "largest_force_left_eV_per_angstrom": 0.101, "dopants": {"Ca": {"effective_coordination_number": 5.25, "oxygen_bond_angstrom": 2.348, "share_of_its_oxygens_on_Si": 0.53, "share_of_its_oxygens_on_Hf": 0.53}, "La": {"effective_coordination_number": 5.31, "oxygen_bond_angstrom": 2.446, "share_of_its_oxygens_on_Si": 0.52, "share_of_its_oxygens_on_Hf": 0.57}}, "Si_O_Si_bridges": 42, "oxygens_on_one_Si": 12, "O_O_bonds": 0}, "structure_from_the_learned_potentials": {"cell_angstrom": [10.5, 10.5, 29.0], "elements": "O O O O Si O O Si O O O Si O O Si O O Si O O O O O O O O O O Si O Si O Si O O Si O Si O O O O Si O Si O O Si O O Si Si Si O O Si O O O O O Si Si O Si Si O Si Si Si O O O O O O O O O O Hf Hf Hf Hf Hf O Hf O O Hf Hf O O O O O O O O Hf O O O Hf Hf O Hf O O Hf Hf O Hf O O Hf O O O O O O Hf O O Hf Hf Hf O O Hf Hf Hf O Hf O O O O O O O O O Ca O La O La Ca O Ca O La O O O O O Ca O La", "tags": "010000101011000010001100101101100111011101101010101010001111111000110110212121212221211122121222221122121221111222212111122112112111222211111221111111111111111111", "positions_angstrom": [[1.927, 1.31, 7.701], [8.241, 2.389, 13.933], [3.949, 4.829, 5.929], [0.362, 1.265, 5.58], [1.901, 1.433, 6.068], [4.692, 8.739, 5.445], [5.322, 6.618, 11.692], [2.369, 4.428, 6.059], [1.947, 2.337, 12.628], [0.579, 6.617, 7.503], [2.822, 6.1, 10.667], [6.061, 5.195, 11.979], [9.398, 4.539, 7.28], [5.057, 4.369, 8.13], [8.849, 8.543, 6.125], [2.846, 0.21, 5.553], [8.269, 7.888, 12.839], [0.757, 1.27, 8.817], [10.086, 7.746, 5.404], [2.122, 8.178, 5.924], [9.928, 1.808, 12.161], [7.516, 5.435, 12.746], [7.41, 8.107, 5.492], [7.438, 3.297, 8.506], [5.376, 2.324, 9.922], [5.612, 6.641, 6.739], [4.606, 7.893, 9.552], [0.116, 8.808, 13.855], [5.364, 5.053, 6.699], [0.592, 5.622, 12.21], [4.652, 4.448, 14.596], [6.166, 9.104, 7.563], [8.04, 3.655, 7.028], [3.423, 3.306, 14.675], [0.361, 5.281, 9.645], [0.591, 9.356, 10.66], [9.86, 1.13, 8.012], [0.956, 1.526, 11.65], [5.721, 3.866, 15.661], [0.991, 2.154, 10.149], [2.357, 2.89, 5.506], [0.826, 10.185, 9.334], [7.851, 6.64, 13.795], [6.804, 4.389, 6.218], [2.119, 2.379, 14.253], [1.598, 4.3, 7.515], [5.113, 0.681, 12.232], [5.981, 8.136, 6.256], [7.409, 1.317, 11.378], [1.528, 5.65, 5.305], [5.825, 1.06, 10.835], [9.491, 1.085, 6.425], [6.03, 3.642, 9.235], [8.904, 10.156, 5.973], [3.611, 9.394, 7.751], [0.962, 7.053, 5.986], [5.181, 4.364, 13.052], [0.996, 7.814, 10.633], [9.615, 9.43, 11.341], [1.381, 10.44, 11.749], [6.357, 4.556, 10.553], [8.403, 1.387, 12.684], [3.952, 7.244, 10.891], [8.875, 8.168, 7.699], [4.966, 9.235, 8.642], [0.256, 5.11, 8.018], [3.59, 8.387, 11.969], [1.147, 6.159, 10.815], [3.306, 9.262, 6.152], [9.374, 9.095, 12.914], [5.546, 10.278, 9.813], [8.444, 2.309, 6.205], [2.414, 6.6, 23.633], [2.368, 0.272, 19.948], [2.41, 1.351, 23.636], [5.824, 2.753, 19.419], [5.912, 9.04, 23.692], [4.276, 0.213, 17.873], [4.159, 1.39, 21.682], [9.347, 2.78, 19.794], [9.412, 5.229, 22.162], [4.162, 2.643, 23.266], [0.663, 7.892, 23.264], [9.342, 4.283, 18.367], [7.661, 7.893, 23.264], [7.97, 0.589, 17.87], [0.523, 6.703, 19.552], [0.336, 0.343, 17.834], [7.661, 1.393, 21.681], [0.662, 2.642, 23.265], [9.44, 9.374, 18.461], [2.413, 9.041, 23.695], [0.781, 3.02, 14.889], [0.664, 4.114, 21.876], [0.658, 1.392, 21.68], [2.412, 3.792, 23.694], [9.411, 6.597, 23.634], [7.659, 6.642, 21.679], [0.656, 8.177, 18.214], [4.389, 7.648, 15.962], [5.91, 6.599, 23.634], [9.412, 3.788, 23.687], [9.387, 7.953, 19.961], [2.414, 10.479, 22.167], [5.653, 9.278, 18.568], [5.912, 1.35, 23.636], [5.912, 5.229, 22.163], [5.98, 8.971, 16.557], [7.543, 8.479, 18.4], [7.625, 6.872, 19.667], [5.736, 4.184, 17.758], [7.662, 9.366, 21.876], [5.912, 10.479, 22.166], [9.413, 9.037, 23.687], [5.913, 3.791, 23.691], [7.598, 1.713, 19.518], [4.16, 6.64, 21.677], [7.717, 3.273, 17.69], [5.858, 6.358, 17.123], [2.374, 5.992, 20.038], [8.305, 6.056, 17.842], [4.162, 4.114, 21.876], [4.162, 7.891, 23.264], [3.943, 5.056, 18.16], [4.306, 2.628, 17.418], [7.662, 2.643, 23.264], [4.052, 1.626, 19.387], [7.515, 7.447, 16.514], [4.162, 9.364, 21.877], [0.508, 5.466, 17.892], [0.595, 1.561, 19.5], [4.288, 6.502, 19.517], [9.414, 10.479, 22.164], [0.666, 9.365, 21.877], [2.412, 5.228, 22.164], [7.662, 4.115, 21.875], [5.944, 0.252, 19.965], [4.508, 9.26, 14.565], [9.387, 5.428, 20.061], [6.053, 5.37, 19.835], [5.791, 7.885, 20.002], [9.412, 1.347, 23.637], [0.661, 6.64, 21.679], [9.417, 0.227, 20.044], [9.888, 4.176, 13.299], [0.069, 2.855, 17.573], [9.319, 1.48, 16.186], [2.471, 8.192, 15.863], [4.804, 1.071, 15.726], [2.363, 9.333, 13.711], [2.298, 2.712, 19.227], [0.317, 7.489, 15.851], [8.9, 6.249, 14.946], [2.195, 3.933, 17.201], [6.552, 7.238, 14.581], [8.44, 10.386, 13.402], [9.093, 8.798, 16.445], [3.984, 8.026, 18.15], [4.005, 5.863, 15.008], [2.282, 9.572, 17.834], [2.56, 0.946, 14.892], [5.742, 9.002, 12.74]]}, "structure_after_r2SCAN": {"cell_angstrom": [10.5, 10.5, 29.0], "elements": "O O O O Si O O Si O O O Si O O Si O O Si O O O O O O O O O O Si O Si O Si O O Si O Si O O O O Si O Si O O Si O O Si Si Si O O Si O O O O O Si Si O Si Si O Si Si Si O O O O O O O O O O Hf Hf Hf Hf Hf O Hf O O Hf Hf O O O O O O O O Hf O O O Hf Hf O Hf O O Hf Hf O Hf O O Hf O O O O O O Hf O O Hf Hf Hf O O Hf Hf Hf O Hf O O O O O O O O O Ca O La O La Ca O Ca O La O O O O O Ca O La", "tags": "010000101011000010001100101101100111011101101010101010001111111000110110212121212221211122121222221122121221111222212111122112112111222211111221111111111111111111", "positions_angstrom": [[1.927, 1.31, 7.701], [7.938, 2.425, 13.766], [3.949, 4.829, 5.929], [0.362, 1.265, 5.58], [1.901, 1.433, 6.068], [4.692, 8.739, 5.445], [5.079, 6.574, 11.6], [2.369, 4.428, 6.059], [1.717, 2.368, 12.527], [0.579, 6.617, 7.503], [2.623, 6.113, 10.552], [5.795, 5.151, 11.882], [9.398, 4.539, 7.28], [5.057, 4.369, 8.13], [8.849, 8.543, 6.125], [2.846, 0.21, 5.553], [7.942, 7.908, 12.555], [0.757, 1.27, 8.817], [10.086, 7.746, 5.404], [2.122, 8.178, 5.924], [9.694, 1.871, 12.06], [7.212, 5.414, 12.704], [7.41, 8.107, 5.492], [7.438, 3.297, 8.506], [5.223, 2.294, 9.742], [5.612, 6.641, 6.739], [4.572, 7.878, 9.514], [-0.237, 8.778, 13.621], [5.364, 5.053, 6.699], [0.42, 5.664, 12.186], [4.264, 4.536, 14.379], [6.166, 9.104, 7.563], [8.04, 3.655, 7.028], [3.028, 3.414, 14.545], [0.236, 5.247, 9.641], [0.362, 9.354, 10.534], [9.86, 1.13, 8.012], [0.72, 1.547, 11.579], [5.346, 4.011, 15.455], [0.881, 2.193, 10.112], [2.357, 2.89, 5.506], [0.861, 10.18, 9.288], [7.506, 6.735, 13.598], [6.804, 4.389, 6.218], [1.754, 2.452, 14.134], [1.598, 4.3, 7.515], [4.968, 0.839, 12.179], [5.981, 8.136, 6.256], [7.245, 1.416, 11.193], [1.528, 5.65, 5.305], [5.666, 1.129, 10.753], [9.491, 1.085, 6.425], [6.003, 3.602, 9.18], [8.904, 10.156, 5.973], [3.611, 9.394, 7.751], [0.962, 7.053, 5.986], [4.826, 4.314, 12.866], [0.763, 7.82, 10.628], [9.341, 9.479, 11.1], [1.061, 10.456, 11.708], [6.253, 4.461, 10.538], [8.165, 1.433, 12.522], [3.767, 7.228, 10.759], [8.875, 8.168, 7.699], [4.966, 9.235, 8.642], [0.256, 5.11, 8.018], [3.342, 8.4, 11.784], [0.97, 6.176, 10.778], [3.306, 9.262, 6.152], [9.055, 9.11, 12.656], [5.437, 10.243, 9.878], [8.444, 2.309, 6.205], [1.937, 6.779, 23.316], [1.9, 0.433, 19.638], [1.933, 1.529, 23.318], [5.349, 2.92, 19.182], [5.435, 9.219, 23.374], [3.843, 0.373, 17.586], [3.682, 1.569, 21.364], [8.895, 2.952, 19.53], [8.936, 5.408, 21.844], [3.685, 2.822, 22.948], [0.186, 8.071, 22.946], [8.886, 4.433, 18.079], [7.184, 8.072, 22.946], [7.519, 0.754, 17.57], [0.072, 6.864, 19.234], [-0.092, 0.491, 17.55], [7.184, 1.572, 21.363], [0.185, 2.821, 22.947], [9.009, 9.53, 18.192], [1.936, 9.219, 23.378], [0.397, 3.105, 14.704], [0.187, 4.293, 21.558], [0.181, 1.57, 21.362], [1.936, 3.97, 23.376], [8.934, 6.776, 23.316], [7.182, 6.821, 21.361], [0.251, 8.36, 17.951], [3.995, 7.762, 15.691], [5.433, 6.778, 23.316], [8.935, 3.967, 23.369], [8.937, 8.103, 19.664], [1.938, 10.658, 21.849], [5.216, 9.449, 18.274], [5.435, 1.529, 23.318], [5.435, 5.408, 21.845], [5.58, 9.141, 16.273], [7.111, 8.661, 18.132], [7.159, 7.035, 19.354], [5.276, 4.33, 17.524], [7.185, 9.544, 21.558], [5.435, 10.658, 21.848], [8.936, 9.216, 23.369], [5.436, 3.97, 23.373], [7.144, 1.893, 19.204], [3.683, 6.819, 21.359], [7.236, 3.441, 17.504], [5.436, 6.561, 16.879], [1.91, 6.139, 19.72], [7.856, 6.212, 17.56], [3.685, 4.292, 21.559], [3.685, 8.07, 22.946], [3.489, 5.276, 17.817], [3.853, 2.798, 17.184], [7.186, 2.822, 22.947], [3.597, 1.788, 19.086], [7.115, 7.632, 16.248], [3.685, 9.542, 21.559], [0.037, 5.649, 17.556], [0.141, 1.736, 19.194], [3.822, 6.692, 19.196], [8.937, 10.657, 21.846], [0.189, 9.544, 21.56], [1.936, 5.407, 21.846], [7.185, 4.294, 21.557], [5.493, 0.42, 19.668], [4.124, 9.368, 14.308], [8.93, 5.59, 19.756], [5.573, 5.541, 19.535], [5.336, 8.052, 19.705], [8.936, 1.525, 23.319], [0.184, 6.818, 21.362], [8.949, 0.4, 19.74], [9.552, 4.264, 13.089], [-0.374, 3.001, 17.335], [8.954, 1.545, 15.882], [2.069, 8.249, 15.591], [4.447, 1.158, 15.425], [2.01, 9.315, 13.49], [1.84, 2.886, 18.971], [-0.083, 7.565, 15.637], [8.529, 6.406, 14.785], [1.752, 4.085, 16.946], [6.203, 7.394, 14.322], [8.162, 10.415, 13.192], [8.697, 8.964, 16.184], [3.539, 8.216, 17.853], [3.651, 5.984, 14.703], [1.85, 9.761, 17.444], [2.14, 1.022, 14.809], [5.442, 9.078, 12.49]]}, "run_times": ["melt and quench of 2 cells with the learned potential PET-MAD, 64 runs (162 atoms): 2,109 to 5,651 s each on 4 vCPUs (AMD EPYC, Intel Xeon).", "r²SCAN relaxation, 128 runs (162 atoms): 99 to 1,797 s each on 16 vCPUs (AMD EPYC, Intel Xeon).", "HSE06 single point, 4 runs (162 atoms): 420 to 709 s each on 16 vCPUs (AMD EPYC)."]}